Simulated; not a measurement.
{"step": "CCHCHCHC* → CHCHCHC* + C*", "covered_by": "O*, 6 in the cell, or 6.0 a nm²", "face": "Rh(111)", "about": "Part of a network of reactions for the thermal atomic layer deposition of Rh on itself. The slab was cut from the crystal at rev-vdW-DF2's lattice (a = 3.811 Å), and is 6.6 Å thick, with its lowest 50% of atoms held. In rev-vdW-DF2's tests of this slab with Cl, CO and an adatom, a finer k-mesh than the energies' moved an energy of adsorption by up to 0.01 eV (0.6%), a wider cell (where the site was the same) by 0.04 eV (2.1%), and more held layers by 0.06 eV (3.0%), where the percentages are of those energies' mean size. The clean slab has no moment in rev-vdW-DF2, but r²SCAN+rVV10 has a magnetic state that is 3 meV an atom lower, which isn't used.", "method": "Plane-wave PAW DFT in our DFT code. rev-vdW-DF2 made the structures and vibrations, from starts that learned potentials proposed, and r²SCAN+rVV10, optB88-vdW and RPBE are single points on those structures. optB88-vdW is close kin to rev-vdW-DF2, so their agreement shows little. RPBE has no dispersion, so it binds large fragments too weakly, to the slab and to each other. A star marks what is adsorbed. Energies are electronic, with no zero-point energy unless they say so. PET-MAD ran with D3 dispersion. The slab is Rh64, with its lowest 32 atoms held, in a cell of 1.01 nm² by 25 Å, with a dipole correction. Its k-mesh is 2×2 shifted for structures and 3×3 shifted for energies, which are extrapolated from a Gaussian smearing of 0.2 eV. Each energy had a search for lower electronic states. rev-vdW-DF2's also tested for a magnet, and the other methods have spin only where it found one. In a bond or a structure the slab's atoms are marked (s) and the layer's (l), and z is from the slab's highest atom under the layer alone. Atoms count as bonded within 1.22 times the sum of their covalent radii plus 0.1 Å, and hollows of different stacking aren't told apart. Wavenumbers are with the slab held still, so by the reduced mass the stretch of a bond to one of its atoms is too low, by up to about half where that atom is much the lighter. The layer is held still too, so the stretch of a heavy atom's bond to one of its light atoms can be several times too low. The layer's copies are spectators, and whatever the equation names is added to them. Every structure has that same count, which stay whole on the slab but are arranged anew, and its energy is taken against the layer alone, as its own search arranged it, which needn't be the lowest way. What is added can squeeze the spectators into the rest of a small cell, which can cost more than on a wide face at this coverage. Only a metal atom that is added, bare or in a complex, may bond to spectators, and not if one of its ligands is their like. Any other bond to one counts as another species, and so as another step. Whether such a layer would form, or last at a process's temperature, isn't tested here. Each reactant and product is at its lowest found, in a cell of its own with the whole layer.", "the_layer_alone_in_rev-vdW-DF2": {"copies_by_their_bonds": {"O to 3 Rh": 6}}, "search": "The learned potential PET-MAD began 18 scans and 40 guesses with the bonds half made, tried tops in 64 further arrangements of the spectators, and refined the lowest. DFT tried 3 of its lowest paths, and a lower one may exist. Moves between sites, of the spectators too, are taken to be faster than the step.", "known_errors": ["Against 15 barriers of small molecules on Ru, Rh, Ir and NiAl, derived from measurements (three are those of functionals that match molecular beams, one of them RPBE), the mean absolute error was 0.41 eV (46% of the mean size) in rev-vdW-DF2, 0.50 (55%) in r²SCAN+rVV10, 0.35 (39%) in optB88-vdW and 0.16 (18%) in RPBE. On average rev-vdW-DF2 put the 7 from the gas 0.56 eV (77%) too low, the 5 splittings on the surface 0.29 eV (31%) too low and the 3 recombinations 0.28 eV (22%) too high. In rev-vdW-DF2, 29 differences between them of over 0.2 eV (0.87 on average) were 58% off, and 86% had the right sign. So rev-vdW-DF2 missed our pass mark (0.2 eV and 25%, with differences under 50% off and 85% right in sign). RPBE met it. Trends between faces are barely tested. No measured case had a halogen, a precursor or a large ligand, or was on Mo or a silicide.", "That check is of clean faces. Among spectators only two values were checked, water's binding among O on Ru and CO's barrier to burning among O on Rh (with 0.44 of a layer, against the measured 0.5), and the mean absolute error was 0.18 eV (20% of the mean size) in rev-vdW-DF2, 0.33 (37%) in r²SCAN+rVV10, 0.18 (21%) in optB88-vdW and 0.27 (30%) in RPBE. These are too few for a pass.", "A lower arrangement may exist. A fragment that is no step's reactant has seldom had such a start.", "Of 161 random states and tops on covered faces, a search twice as long from another seed found one lower by over 0.1 eV for 29 (18%), by 1.12 eV at most, and only a higher one for 25. It found one for 1 of the 2 that had none.", "In 14 random cases with no spin in the narrower cells, VASP's r²SCAN+rVV10 gave the saddles' heights over their two ends within 0.008 eV of this program's on average (1.0% of their mean size), and 0.04 eV at worst."], "outcome": "The top is a saddle that was converged on DFT's forces, with a negative curvature along its mode. DFT relaxations from its two sides gave the structures before and after it. Those could stop at 0.05 eV/Å, so either may be a shelf and no true minimum.", "top_above_the_reactants_eV": {"covered": {"rev-vdW-DF2": 1.79, "r²SCAN+rVV10": 1.58, "optB88-vdW": 1.87, "RPBE": 2.16, "range": "0.58 eV, 31% of their mean size (0.29 eV without RPBE)"}, "clean": {"rev-vdW-DF2": 1.68, "r²SCAN+rVV10": 1.68, "optB88-vdW": 1.69, "RPBE": 1.72}}, "top_above_the_products_eV": {"covered": {"rev-vdW-DF2": 0.74, "r²SCAN+rVV10": 0.74, "optB88-vdW": 0.82, "RPBE": 0.87, "range": "0.13 eV, 16% of their mean size (0.08 eV without RPBE)"}, "clean": {"rev-vdW-DF2": 1.1, "r²SCAN+rVV10": 1.24, "optB88-vdW": 0.98, "RPBE": 0.96}}, "reaction_energy_eV": {"covered": {"rev-vdW-DF2": 1.05, "r²SCAN+rVV10": 0.84, "optB88-vdW": 1.05, "RPBE": 1.29, "range": "0.45 eV, 43% of their mean size (0.21 eV without RPBE)", "signs": "agree"}, "clean": {"rev-vdW-DF2": 0.58, "r²SCAN+rVV10": 0.44, "optB88-vdW": 0.71, "RPBE": 0.76}}, "rise_of_the_top_from_the_clean_face_eV": {"rev-vdW-DF2": 0.99, "r²SCAN+rVV10": 0.95, "optB88-vdW": 1.01, "RPBE": 1.18, "range": "0.23 eV, 22% of their mean size (0.06 eV without RPBE)", "signs": "agree"}, "rates": {"about": "By transition-state theory, at kT/h over the highest in free energy of the top and the two sides, with no tunnelling, diffusion or count of equivalent paths. Where two fragments meet, a constant is per site, and is to be multiplied by both coverages. The adsorbate's atoms vibrate harmonically on a rigid slab, with imaginary modes and those under 50 cm⁻¹ raised to that, which understates the entropy of what is loosely bound. They leave out the layer's own vibrations and the entropy of its arrangements.", "°C": [200, 300, 400], "forward": {"rev-vdW-DF2_zero_point_change_to_the_top_eV": -0.06, "rev-vdW-DF2_prefactor_over_the_top_at_300_°C_per_s": "2.3e+12", "log10_rate_constant_per_s": {"rev-vdW-DF2": [-6.1, -2.8, -0.6], "r²SCAN+rVV10": [-3.9, -1.1, 1.0], "optB88-vdW": [-7.0, -3.6, -1.2], "RPBE": [-10.1, -6.1, -3.4], "range": [6.2, 5.0, 4.4], "range_without_RPBE": [3.1, 2.5, 2.2]}}, "backward": {"rev-vdW-DF2_zero_point_change_to_the_top_eV": -0.01, "rev-vdW-DF2_prefactor_over_the_top_at_300_°C_per_s": "2.7e+12", "log10_rate_constant_per_s": {"rev-vdW-DF2": [4.6, 6.0, 7.0], "r²SCAN+rVV10": [4.6, 6.0, 6.9], "optB88-vdW": [3.7, 5.2, 6.3], "RPBE": [3.2, 4.8, 6.0], "range": [1.4, 1.2, 1.0], "range_without_RPBE": [0.9, 0.8, 0.7]}}}, "in_rev-vdW-DF2": {"apart": {"CCHCHCHC*": "C to 3 Rh (×2)", "C*": "C to 3 Rh", "CHCHCHC*": "C to 3 Rh; C to 1 Rh"}, "along_the_path": {"before": {"eV_against_the_top_on_the_structures_mesh": -1.83, "parting_C1–C2_Å": 1.41, "bonded": "C to 3 Rh (×2)"}, "top": {"eV_against_the_top_on_the_structures_mesh": 0.0, "parting_C1–C2_Å": 2.46, "bonded": "C to 3 Rh (×2); C to 1 Rh (×2)"}, "after": {"eV_against_the_top_on_the_structures_mesh": -0.24, "parting_C1–C2_Å": 2.88, "bonded": "C to 3 Rh (×2); C to 2 Rh; C to 1 Rh (×2)"}}, "at_the_top": {"bonds_to_the_slab_Å": {"C1–Rh(s)": [1.83, 1.92, 1.96], "C2–Rh(s)": [2.03], "C6–Rh(s)": [2.3], "C8–Rh(s)": [1.97, 1.98, 2.01]}, "own_bonds_Å": {"C2–H3": 1.1, "C2–C4": 1.36, "C4–H5": 1.1, "C4–C6": 1.45, "C6–H7": 1.1, "C6–C8": 1.41}, "bader_charge_e": -0.58, "bader_charges_e": {"C1": -0.33, "C2": -0.15, "H3": 0.09, "C4": 0.01, "H5": 0.06, "C6": -0.05, "H7": 0.08, "C8": -0.3}, "work_function_eV": {"the_layer_alone": 6.18, "with_it": 5.51}, "wavenumbers_cm-1": "89i 193 201 337 355 418 478 504 519 557 616 683 741 850 886 963 1113 1186 1247 1347 1461 3016 3029 3050", "to_the_nearest_spectators_Å": ["H3–O(l) 2.53", "C8–O(l) 3.15", "H7–O(l) 3.39"], "structure_Å": "C1 0.00 0.00 0.94; C2 -1.62 -1.59 1.90; H3 -2.46 -1.11 2.41; C4 -0.83 -2.47 2.58; H5 -1.16 -2.78 3.57; C6 0.38 -3.10 2.08; H7 0.74 -3.97 2.64; C8 1.26 -2.57 1.12; Rh(s) -1.37 -1.00 -0.03; Rh(s) 1.33 -0.97 -0.05; Rh(s) 0.00 1.48 -0.13; Rh(s) -0.04 -3.41 -0.16; Rh(s) 2.69 -3.27 -0.04; O(l) -4.00 0.47 1.17; O(l) 4.06 -4.01 1.18; O(l) 2.61 -6.38 1.16"}}, "run_times": ["a search for a fragment's layers with the learned potential PET-MAD (84 atoms): 712 s on 16 vCPUs (AMD EPYC).", "anneals by molecular dynamics, and relaxations with a learned potential, and not DFT (70 atoms): 103 s on one shared H100.", "relaxations with a learned potential, and not DFT (70 atoms): 1 s on one shared H100.", "rev-vdW-DF2 relaxation of a slab in our DFT code, 4 runs (70 atoms): 34 to 56 s each on 16 vCPUs (AMD EPYC).", "rev-vdW-DF2 single point on a slab in our DFT code, with a search for lower electronic states, 4 runs (70 to 78 atoms): 23 to 622 s each on 16 vCPUs (AMD EPYC, Intel Xeon).", "a search for a fragment's poses with the learned potential PET-MAD (72 atoms): 405 s on 16 vCPUs (AMD EPYC).", "a search for a step's saddles with the learned potential PET-MAD, 2 runs (72 to 78 atoms): 404 to 1,415 s each on 16 vCPUs (AMD EPYC, Intel Xeon).", "a search for a fragment's poses among spectators with the learned potential PET-MAD (78 atoms): 229 s on 16 vCPUs (Intel Xeon).", "rev-vdW-DF2 search for a saddle and its ends in our DFT code, with the learned potential PET-MAD choosing the steps (78 atoms): 1,104 s on 16 vCPUs (Intel Xeon).", "r²SCAN+rVV10 single point on a slab in our DFT code, with a search for lower electronic states, 2 runs (70 to 78 atoms): 111 to 190 s each on 16 vCPUs (AMD EPYC).", "optB88-vdW single point on a slab in our DFT code, with a search for lower electronic states, 2 runs (70 to 78 atoms): 43 to 61 s each on 16 vCPUs (AMD EPYC).", "RPBE single point on a slab in our DFT code, with a search for lower electronic states, 2 runs (70 to 78 atoms): 33 to 110 s each on 16 vCPUs (AMD EPYC, Intel Xeon).", "rev-vdW-DF2 force constants of an adsorbate by finite differences in our DFT code, 2 runs (78 atoms): 498 to 682 s each on 16 vCPUs (AMD EPYC, Intel Xeon)."]}